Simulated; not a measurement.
{"formula": "Sn2Se3S", "space_group": "P-1", "property": "spin–orbit splittings at the band edges", "method": {"name": "r²SCAN with spin–orbit coupling", "program": "dft", "known_error": "In our tests on 11 semiconductors with no atom heavier than tellurium, r²SCAN's split-off energies were typically 5% under the measured ones (in Carrier and Wei, arXiv:cond-mat/0403409), while its gaps are usually too narrow, and its spin splittings have had only one test against measurement (Sakano et al., arXiv:1205.3005)."}, "notes": ["The bands, and so the gap, were made self-consistent with spin–orbit coupling, with no atom moved.", "The crystal has an inversion, which with time reversal keeps every level twofold, so no band's spins are split.", "Coordinates of k are in the reciprocal axes of the conventional cell."], "caution": "The crystal's structure or ground state is in some doubt; see the notes after the results.", "values": {"r²SCAN_gap_without_the_coupling_eV": 0.74, "r²SCAN_gap_with_the_coupling_eV": 0.7, "valence_top_at": "zone-boundary point k = (0, 0, 0.5)", "conduction_bottom_at": "zone-boundary point k = (0.5, 0, 0)", "valence_spin_splitting_meV": 0, "valence_spin_splitting_coefficient_α_eV_Å": 0, "conduction_spin_splitting_meV": 0, "conduction_spin_splitting_coefficient_α_eV_Å": 0}, "structure": {"cell": {"a": 6.661, "b": 7.566, "c": 7.566, "alpha": 60.01, "beta": 73.25, "gamma": 89.72}, "sites": [["Sn", "2i", 0.0006, 0.0001, 0.2527], ["Sn", "2i", 0.001, 0.502, 0.7486], ["Se", "2i", 0.251, 0.8739, 0.9988], ["Se", "2i", 0.2525, 0.3744, 0.4983], ["Se", "2i", 0.2526, 0.3753, 0.9988], ["S", "2i", 0.2273, 0.8705, 0.5073]], "relaxed_in": "r²SCAN+rVV10", "starting_structure": "a calculated one from the Open Quantum Materials Database"}, "ground_state": {"method": "r²SCAN+rVV10", "program": "dft", "energy_above_hull_meV_per_atom": 10, "magnetic_order": "none"}, "notes_on_the_results": {"notes": ["Without the coupling, neither edge is a threefold level that lies clear of the other bands, so no split-off energy is given.", "The remaining notes are on the crystal's structure and ground state.", "At its size, the gap in r²SCAN+rVV10 is typically 20 to 40% too narrow, by our tests, and can be under half the real one."]}, "run_times": {"this_property": ["r²SCAN single point (12 atoms, 36 k-points): 12 s on 4 vCPUs (AMD EPYC).", "r²SCAN single point (12 atoms, 144 k-points): 14 s on 16 vCPUs (AMD EPYC).", "r²SCAN single point with band energies, 2 runs (12 atoms, 64 k-points): 13 s (bands at 67 k-points) and 22 s (bands at 246 k-points) on 16 vCPUs (AMD EPYC).", "r²SCAN+SOC single point with band energies (12 atoms, 48 k-points, with a search for the band edges over many further k-points): 18 s on 16 vCPUs (AMD EPYC).", "Together these used 19 vCPU-minutes."]}}